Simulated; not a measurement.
{"formula": "K2NaIBr6", "space_group": "P-1", "property": "relaxed structure and formation energy", "method": {"name": "r²SCAN+rVV10", "program": "dft"}, "notes": ["A learned potential took the relaxation's first steps, and DFT finished it. No distortion of lower symmetry was looked for, except any that an order of spins or orbitals brings, so the crystal may be unstable against one.", "The values with spin–orbit coupling rest on a further run, with no atom moved. All the others leave it out.", "The hull is built from a list of measured and predicted phases of these elements, in the same method. Most of those were relaxed by a learned potential and then loosely by DFT, which in a few left the potential's cell as it was.", "A label such as Br1 counts that element's sites, in the structure's order.", "The formation energy is relative to bcc K, bcc Na, solid I₂ and solid Br₂.", "Our list of phases has no other structure of this formula, so none was compared.", "The gap of a halide in r²SCAN+rVV10 is typically 25 to 35% too narrow, by our tests.", "With spin–orbit coupling a gap in r²SCAN+rVV10 is usually too narrow, so it needn't be nearer the real one than the gap without."], "caution": "Some of these results are doubtful; see the notes after them.", "values": {"formation_energy_eV_per_atom": -1.13, "energy_above_hull_meV_per_atom": 66, "cohesive_energy_eV_per_atom": 2.46, "band_gap_eV": 1.88, "gap_is_direct": false, "least_direct_gap_eV": 1.96, "density_g_per_cm3": 3.61, "volume_Å3_per_atom": 32.52, "magnetic_order": "none", "formation_energy_with_spin_orbit_eV_per_atom": -1.128, "band_gap_with_spin_orbit_eV": 1.77, "least_direct_gap_with_spin_orbit_eV": 1.84, "dimensions_of_bonding": 3, "is_polar": false, "nearest_neighbours_Å": {"I–Br": 2.67, "Na–Br": 2.88, "K–Br": 3.32}, "neighbours": {"K": "8 Br at 3.32 to 3.71 Å and 1 I at 4.13 Å", "Na": "6 Br (2 at 2.88, 2 at 3.04 and 2 at 3.05 Å)", "I": "4 Br (2 at 2.67 and 2 at 2.74 Å) and 2 K at 4.13 Å", "Br1": "1 Na at 3.04 Å and 4 K (2 at 3.32, 1 at 3.52 and 1 at 3.71 Å)", "Br2": "1 I at 2.74 Å, 1 Na at 3.05 Å and 2 K at 3.37 and 3.47 Å", "Br3": "1 I at 2.67 Å, 1 Na at 2.88 Å and 2 K at 3.46 and 3.52 Å"}, "lowest_mixture_of_other_formulas": [{"formula": "KBr3", "space_group": "Pnma", "share_of_atoms": 0.4, "formation_energy_eV_per_atom": -1.036, "structure_is_by_analogy": true}, {"formula": "KIBr2", "space_group": "P2_1/c", "share_of_atoms": 0.4, "formation_energy_eV_per_atom": -1.054, "structure_is_by_analogy": true}, {"formula": "NaBr", "space_group": "Fm-3m", "share_of_atoms": 0.2, "formation_energy_eV_per_atom": -1.8, "structure_is_from": "the Materials Project"}], "energy_above_that_mixture_meV_per_atom": 66}, "structure": {"cell": {"a": 5.987, "b": 7.105, "c": 9.647, "alpha": 107.16, "beta": 123.92, "gamma": 81.73}, "sites": [["K", "2i", 0.2127, 0.7409, 0.4505], ["Na", "1a", 0, 0, 0], ["I", "1e", 0.5, 0.5, 0], ["Br", "2i", 0.1295, 0.2026, 0.3632], ["Br", "2i", 0.3146, 0.3909, 0.1693], ["Br", "2i", 0.5489, 0.8761, 0.1764]], "relaxed_in": "r²SCAN+rVV10", "before_relaxation": {"source": "a calculated one from the Alexandria database", "space_group": "P-1", "cell": {"a": 6.464, "b": 8.082, "c": 8.906, "alpha": 111.95, "beta": 111.1, "gamma": 90.54}, "sites": [["K", "2i", 0.2929, 0.7838, 0.4994], ["Na", "1a", 0, 0, 0], ["I", "1e", 0.5, 0.5, 0], ["Br", "2i", 0.1316, 0.1505, 0.3812], ["Br", "2i", 0.3432, 0.3624, 0.1876], ["Br", "2i", 0.3702, 0.8194, 0.1528]]}}, "notes_on_the_results": {"notes": ["The crystal's relaxation moved far from the starting structure.", "Through its 6 Br, Na shares corners with 4 I. Through its 4 Br, I shares corners with 4 Na. That count leaves out K.", "No moments survive from a start with parallel spins.", "The band gap is indirect, from a point near k = (0.14, 0.28, −0.11) to the zone-boundary point k = (0, 0, 0.5). The least direct gap lies at the zone-boundary point k = (0, 0, 0.5). Here k is in the reciprocal axes of the conventional cell."], "on_the_method": {"known_error": "On compounds with a large volume per atom in our tests, it missed measured formation enthalpies by 0.06 eV per atom and volumes by 1.7% on average. Its competing phases and elements may have used any of our builds. Put on one zero, their energies agreed within 0.13 meV per atom in nine of ten, but about one magnetic run in fifty ended in another state."}}, "run_times": {"relaxation_and_ground_state": ["The learned potential PET-MAD, first guess at the structure, which DFT may not use (10 atoms): 19 s on 4 vCPUs (AMD EPYC).", "r²SCAN+rVV10 single point, 2 runs (10 atoms): 9 s (36 k-points, spin-polarised) and 23 s (144 k-points) on 16 vCPUs (Intel Xeon).", "r²SCAN+rVV10 single point (10 atoms, 24 k-points): 13 s on 4 vCPUs (Intel Xeon).", "r²SCAN+rVV10 relaxation, 2 runs (10 atoms, 36 k-points): 8 s (2 steps) and 46 s (16 steps) on 16 vCPUs (Intel Xeon).", "r²SCAN+rVV10 single point with band energies, 2 runs (10 atoms, 36 k-points): 8 s (bands at 37 k-points) and 12 s (bands at 117 k-points) on 16 vCPUs (Intel Xeon).", "r²SCAN+rVV10+SOC single point with band energies, 2 runs (10 atoms, 24 k-points): 15 s (with a search for the band edges over many further k-points) and 16 s (bands at 14 k-points) on 16 vCPUs (Intel Xeon).", "Together these used 39 vCPU-minutes."]}}